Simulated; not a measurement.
{"material": "amorphous SiO₂/largely crystalline HfO₂ with an oxide layer of 75% Ge and 25% Gd", "family": "dipole layers between amorphous silica and largely crystalline hafnia", "design": {"dopant": "Gd", "codopant": "Ge", "share": 75}, "added_cations_1e14_per_cm2": {"Gd": 1.81, "Ge": 5.44}, "method": "Learned potentials made this structure. NEP89 quenched the two films, and PET-MAD relaxed them, and then, with every mass set to 25 u, melted the middle of the stack at 5000 K, held it at 3200 K for 4.5 ps, cooled it to 1400 K in 9 ps and then to 100 K, and relaxed it. r²SCAN in VASP at 420 eV (PAW, Γ point, dipole correction) then relaxed it for up to 12 steps, towards 0.12 eV/Å. Atoms tagged 0 stayed where the potentials put them, and those tagged 2 moved as one body. A threshold shift is the vacuum step of a blank, which is the same stack with a layer of HfO₂, less this stack's. The learned potential is poor for open 4f shells, so it melted Y in place of Gd, and only the DFT relaxation tells the two apart. There Gd is trivalent, with its 4f electrons held in the core, so their levels are left out of the gap. Our DFT code has no PAW file of Eu, Gd or Yb with 4f in the core, so VASP calculated these cells. The undoped ones are our DFT code's.", "check_against_measurements": "This method missed its check: for six elements, differences between mean shifts were 0.32 V off, where 0.25 was allowed and predicting no change gives 0.44. That supports a large change's direction, and not its size. The other quantities are unchecked. Measured with Gd alone, in other stacks: about −0.35 V from a cap of unknown dose, though +0.11 V without the gate's silicon overlayer (Caraveo-Frescas et al., Applied Physics Letters, 2012). No measured shift was compared for Ge.", "limits": "There is no silicon channel, gate metal or fixed charge, and the layer was put at the interface by hand. The potentials have no explicit long-range electrostatics. PET-MAD's energies favour large dipoles more than r²SCAN's do, so it probably exaggerates differences between layers. The slab's free faces can set its gap. The melt's height is fixed by an assumed volume for each oxide, which the added thickness mostly repeats.", "note": "This is one small glass. Its step scatters from glass to glass by 0.6 to 1.2 V, depending on the layer, so only the mean of many is a prediction. A state's shares are of its weight inside VASP's PAW spheres, and another division would give other shares.", "zero_of_the_shifts": "The blank only adds HfO₂ to HfO₂, which should shift nothing, yet its vacuum step lies 0.26 ± 0.05 V from that of the stack with no layer, for an unknown cause. So the zero of these shifts is unsure by about that much, and those from the blank were mostly more negative than the measured ones. This layer's mean shift is negative from the blank and positive from the stack with no layer, so the calculation doesn't show which way it moves a threshold.", "threshold_shift_of_all_cells_V": {"mean": -0.176, "standard_error": 0.08, "cells": 125, "mean_from_the_stack_with_no_layer": 0.092}, "r2SCAN": {"vacuum_step_hafnia_less_silica_eV": -1.84, "slab_gap_eV": 4.126, "highest_filled_state_shares": {"O": 0.92, "Si": 0.0, "Hf": 0.05, "Ge": 0.02, "Gd": 0.01}, "lowest_empty_state_shares": {"O": 0.14, "Si": 0.0, "Hf": 0.86, "Ge": 0.0, "Gd": 0.0}, "threshold_shift_V": -0.084, "largest_force_left_eV_per_angstrom": 1.253, "dopants": {"Gd": {"effective_coordination_number": 5.75, "oxygen_bond_angstrom": 2.33, "share_of_its_oxygens_on_Si": 0.15, "share_of_its_oxygens_on_Hf": 0.77}, "Ge": {"effective_coordination_number": 4.23, "oxygen_bond_angstrom": 1.773, "share_of_its_oxygens_on_Si": 0.48, "share_of_its_oxygens_on_Hf": 0.48}}, "Si_O_Si_bridges": 40, "oxygens_on_one_Si": 16, "O_O_bonds": 0}, "structure_from_the_learned_potentials": {"cell_angstrom": [10.5, 10.5, 29.0], "elements": "O O O O O Si O Si O O O O Si O Si O Si O Si O O O O Si O Si Si Si O Si O O O Si O Si Si O Si Si O O Si O O Si O Si O O O O O O O Si Si O O O O Si O O O O O O Si O O Si O O O O Hf O Hf Hf Hf Hf O O O O O O O Hf O O O O O O Hf O Hf Hf O O O O O O Hf O O O O Hf O Hf O O O Hf O Hf O O O O Hf O O O O O Hf Hf Hf O O Hf Hf O O Hf O Hf Hf Hf O Ge O O Gd O O Gd O O O O Ge Ge O O O O Ge O Ge Ge O", "tags": "11101000101010011001111111101001000111111101001000110011101000000100001011211122222121222121112122121111212211212121222222112212221211111211211211111111111111111111111", "positions_angstrom": [[4.142, 1.851, 10.126], [2.527, 7.772, 9.909], [6.936, 5.487, 12.19], [7.817, 4.798, 7.957], [0.736, 3.104, 9.551], [1.522, 1.25, 6.206], [5.402, 3.393, 7.7], [4.64, 0.647, 6.338], [4.911, 7.314, 14.24], [2.52, 8.545, 5.386], [4.132, 4.38, 9.82], [1.077, 5.396, 6.687], [4.426, 0.46, 9.413], [9.558, 6.74, 7.918], [8.636, 4.002, 6.801], [10.196, 9.285, 10.711], [5.744, 9.393, 11.796], [3.071, 0.876, 6.092], [10.462, 2.067, 8.56], [5.402, 10.104, 10.393], [3.386, 6.45, 12.02], [7.49, 6.622, 9.723], [2.997, 8.923, 15.136], [0.353, 4.351, 10.492], [0.94, 7.495, 12.099], [2.068, 6.822, 11.124], [4.405, 8.905, 14.354], [1.106, 8.886, 6.104], [7.397, 3.566, 14.306], [4.436, 5.568, 5.705], [0.708, 10.421, 5.644], [9.548, 1.06, 9.392], [4.964, 9.688, 5.704], [10.241, 6.297, 6.499], [1.336, 2.779, 5.601], [8.476, 10.462, 13.116], [2.301, 6.942, 18.939], [6.136, 7.851, 11.542], [1.392, 2.539, 12.368], [10.022, 8.275, 11.988], [4.894, 4.711, 14.121], [9.473, 5.014, 10.004], [2.011, 4.146, 6.233], [8.801, 7.246, 11.831], [1.316, 8.785, 7.73], [4.153, 4.334, 8.185], [2.868, 3.177, 11.996], [5.995, 3.208, 6.176], [0.04, 7.7, 5.721], [4.352, 5.691, 7.326], [1.486, 5.489, 10.441], [8.307, 0.564, 14.57], [7.597, 3.036, 6.07], [9.241, 5.176, 5.832], [3.002, 10.209, 9.274], [4.156, 3.197, 10.979], [7.332, 6.784, 11.329], [9.753, 3.099, 7.542], [7.031, 10.021, 12.531], [5.626, 4.54, 5.311], [3.855, 8.33, 7.625], [4.02, 8.399, 5.995], [4.667, 7.1, 5.259], [5.421, 1.825, 5.572], [1.115, 1.322, 7.751], [5.742, 9.398, 15.152], [2.792, 3.655, 7.586], [5.012, 0.698, 7.922], [2.661, 8.774, 8.648], [3.067, 4.83, 5.191], [1.171, 2.113, 13.913], [8.626, 5.834, 8.887], [3.671, 7.646, 19.457], [2.701, 2.81, 19.982], [2.256, 2.169, 23.807], [5.734, 5.811, 20.217], [4.074, 9.708, 19.585], [2.007, 2.785, 16.402], [7.506, 8.566, 23.38], [2.254, 5.98, 22.285], [0.506, 8.568, 23.383], [0.506, 3.316, 23.382], [7.506, 7.093, 21.992], [9.279, 0.542, 20.14], [0.505, 9.818, 21.798], [0.443, 0.572, 18.148], [0.506, 1.845, 21.993], [5.757, 7.421, 23.806], [0.506, 4.568, 21.8], [4.135, 4.155, 19.738], [9.254, 9.86, 23.754], [4.406, 5.428, 18.193], [2.178, 5.53, 19.823], [0.324, 8.259, 16.266], [9.255, 2.169, 23.806], [9.109, 8.709, 19.142], [4.006, 8.566, 23.384], [7.505, 1.844, 21.992], [8.476, 4.138, 15.939], [5.755, 5.98, 22.285], [7.92, 6.043, 15.671], [0.642, 2.985, 18.574], [7.619, 3.348, 17.747], [4.15, 0.591, 18.168], [2.255, 7.42, 23.809], [5.944, 8.546, 19.393], [5.755, 0.731, 22.282], [9.256, 7.419, 23.808], [5.775, 0.505, 20.092], [2.272, 0.198, 20.105], [4.004, 4.566, 21.801], [0.459, 9.66, 19.548], [7.505, 9.817, 21.797], [6.494, 7.409, 15.852], [4.004, 9.816, 21.799], [2.298, 6.667, 17.307], [2.253, 9.861, 23.757], [2.255, 0.731, 22.283], [0.506, 7.094, 21.994], [9.256, 0.732, 22.281], [5.756, 2.17, 23.807], [5.755, 4.612, 23.759], [9.748, 5.108, 17.816], [7.603, 0.593, 18.076], [7.506, 3.316, 23.383], [4.006, 1.844, 21.994], [0.896, 7.651, 19.296], [4.005, 7.093, 21.996], [7.503, 4.567, 21.8], [2.253, 4.611, 23.76], [7.536, 4.674, 19.495], [9.256, 5.98, 22.284], [7.545, 9.77, 19.704], [9.138, 5.86, 20.211], [9.066, 3.302, 19.917], [2.32, 1.747, 18.38], [5.752, 1.886, 18.221], [9.255, 4.61, 23.756], [10.272, 4.322, 15.087], [9.387, 1.936, 18.443], [5.756, 9.862, 23.756], [0.147, 4.613, 19.597], [7.163, 0.106, 16.036], [4.006, 3.316, 23.384], [9.049, 1.074, 12.097], [3.778, 6.012, 13.646], [5.944, 3.274, 19.748], [7.76, 8.692, 16.597], [3.264, 4.67, 16.458], [2.368, 9.315, 17.973], [2.521, 5.743, 14.738], [9.334, 7.227, 17.503], [9.605, 2.214, 16.339], [5.507, 3.209, 11.892], [4.458, 9.491, 12.84], [7.11, 6.297, 18.17], [1.998, 8.381, 16.535], [10.2, 0.516, 10.921], [5.041, 7.55, 17.085], [4.048, 3.038, 17.873], [1.224, 1.174, 11.465], [0.3, 3.696, 11.978], [5.444, 6.886, 18.723], [5.957, 1.586, 16.276], [0.551, 2.807, 15.414], [6.296, 4.168, 13.135], [9.563, 9.233, 13.221]]}, "structure_after_r2SCAN": {"cell_angstrom": [10.5, 10.5, 29.0], "elements": "O O O O O Si O Si O O O O Si O Si O Si O Si O O O O Si O Si Si Si O Si O O O Si O Si Si O Si Si O O Si O O Si O Si O O O O O O O Si Si O O O O Si O O O O O O Si O O Si O O O O Hf O Hf Hf Hf Hf O O O O O O O Hf O O O O O O Hf O Hf Hf O O O O O O Hf O O O O Hf O Hf O O O Hf O Hf O O O O Hf O O O O O Hf Hf Hf O O Hf Hf O O Hf O Hf Hf Hf O Ge O O Gd O O Gd O O O O Ge Ge O O O O Ge O Ge Ge O", "tags": "11101000101010011001111111101001000111111101001000110011101000000100001011211122222121222121112122121111212211212121222222112212221211111211211211111111111111111111111", "positions_angstrom": [[4.186, 1.785, 10.211], [2.466, 7.782, 9.901], [6.948, 5.314, 11.804], [7.817, 4.798, 7.957], [0.727, 3.108, 9.559], [1.522, 1.25, 6.206], [5.402, 3.393, 7.7], [4.64, 0.647, 6.338], [4.661, 7.673, 14.346], [2.52, 8.545, 5.386], [4.088, 4.31, 9.834], [1.077, 5.396, 6.687], [4.44, 0.437, 9.41], [9.558, 6.74, 7.918], [8.636, 4.002, 6.801], [10.008, 9.246, 10.667], [5.641, 9.322, 11.729], [3.071, 0.876, 6.092], [10.462, 2.067, 8.56], [5.439, 10.011, 10.294], [3.276, 6.581, 12.068], [7.548, 6.756, 9.654], [2.668, 9.397, 14.869], [0.322, 4.368, 10.484], [0.83, 7.55, 12.098], [1.982, 6.886, 11.141], [4.143, 9.262, 14.241], [1.106, 8.886, 6.104], [7.409, 4.089, 14.316], [4.436, 5.568, 5.705], [0.708, 10.421, 5.644], [9.503, 1.051, 9.32], [4.964, 9.688, 5.704], [10.241, 6.297, 6.499], [1.336, 2.779, 5.601], [8.3, 10.49, 13.074], [1.675, 7.639, 18.773], [6.007, 7.757, 11.544], [1.201, 2.499, 12.332], [9.894, 8.297, 11.992], [4.95, 5.112, 13.986], [9.444, 5.022, 10.004], [2.011, 4.146, 6.233], [8.677, 7.256, 11.92], [1.316, 8.785, 7.73], [4.153, 4.334, 8.185], [2.714, 3.066, 11.986], [5.995, 3.208, 6.176], [0.04, 7.7, 5.721], [4.352, 5.691, 7.326], [1.445, 5.514, 10.486], [8.044, 0.71, 14.461], [7.597, 3.036, 6.07], [9.241, 5.176, 5.832], [3.001, 10.213, 9.27], [4.075, 3.149, 11.038], [7.276, 6.787, 11.251], [9.753, 3.099, 7.542], [6.895, 9.902, 12.545], [5.626, 4.54, 5.311], [3.855, 8.33, 7.625], [4.02, 8.399, 5.995], [4.667, 7.1, 5.259], [5.421, 1.825, 5.572], [1.115, 1.322, 7.751], [5.395, 9.897, 15.05], [2.792, 3.655, 7.586], [5.012, 0.698, 7.922], [2.661, 8.774, 8.648], [3.067, 4.83, 5.191], [0.714, 2.105, 13.841], [8.626, 5.834, 8.887], [3.01, 8.366, 19.333], [1.936, 3.574, 19.772], [1.594, 2.836, 23.63], [5.076, 6.45, 20.024], [3.493, 10.375, 19.441], [1.483, 2.669, 16.276], [6.843, 9.233, 23.203], [1.592, 6.647, 22.108], [-0.157, 9.234, 23.206], [-0.157, 3.983, 23.205], [6.844, 7.76, 21.815], [8.587, 1.226, 20.011], [-0.158, 10.485, 21.621], [-0.189, 1.205, 18.117], [-0.156, 2.512, 21.815], [5.094, 8.088, 23.629], [-0.156, 5.235, 21.622], [3.48, 4.79, 19.54], [8.591, 10.527, 23.576], [3.385, 6.163, 18.12], [1.423, 6.309, 19.742], [-0.036, 9.302, 16.002], [8.592, 2.836, 23.629], [8.489, 9.379, 19.071], [3.344, 9.233, 23.206], [6.842, 2.511, 21.815], [8.342, 4.844, 15.921], [5.092, 6.647, 22.107], [7.745, 6.734, 15.656], [0.019, 3.696, 18.181], [7.288, 4.11, 17.525], [3.609, 1.338, 18.096], [1.593, 8.087, 23.631], [5.31, 9.153, 19.308], [5.092, 1.398, 22.105], [8.593, 8.086, 23.63], [5.159, 1.144, 19.969], [1.649, 0.839, 19.97], [3.341, 5.233, 21.624], [-0.276, 10.358, 19.55], [6.842, 10.484, 21.619], [6.09, 7.867, 16.008], [3.341, 10.483, 21.622], [1.514, 7.486, 17.13], [1.59, 10.528, 23.579], [1.592, 1.398, 22.106], [-0.157, 7.761, 21.816], [8.593, 1.398, 22.104], [5.093, 2.837, 23.63], [5.092, 5.279, 23.581], [9.504, 5.934, 17.607], [6.98, 1.276, 17.946], [6.843, 3.983, 23.206], [3.343, 2.511, 21.816], [0.341, 8.506, 19.102], [3.342, 7.76, 21.819], [6.841, 5.234, 21.622], [1.59, 5.278, 23.582], [6.909, 5.326, 19.326], [8.593, 6.648, 22.106], [6.862, 10.411, 19.537], [8.508, 6.46, 20.01], [8.467, 3.938, 19.722], [1.687, 2.234, 18.278], [5.085, 2.601, 17.852], [8.592, 5.276, 23.579], [10.357, 4.604, 15.344], [8.751, 2.545, 18.28], [5.093, 10.529, 23.578], [-0.435, 5.18, 19.462], [6.758, 0.655, 15.883], [3.343, 3.983, 23.206], [8.793, 1.062, 11.965], [3.704, 6.279, 13.718], [5.346, 3.957, 19.412], [7.255, 9.296, 16.676], [1.731, 5.116, 16.599], [2.046, 10.154, 17.72], [2.388, 5.919, 14.724], [9.134, 8.099, 17.258], [8.973, 2.572, 16.148], [5.357, 3.193, 12.051], [4.301, 9.562, 12.653], [6.267, 6.771, 17.885], [1.652, 9.215, 16.329], [10.016, 0.47, 10.88], [4.434, 8.295, 16.987], [3.363, 3.735, 17.678], [1.03, 1.123, 11.456], [0.175, 3.708, 11.954], [4.646, 7.516, 18.565], [5.514, 2.152, 15.997], [0.05, 2.811, 15.306], [6.23, 4.348, 13.072], [9.462, 9.326, 13.187]]}, "run_times": ["melt and quench of 2 cells with the learned potential PET-MAD, 64 runs (167 atoms): 2,115 to 6,260 s each on 4 vCPUs (AMD EPYC, Intel Xeon).", "r²SCAN relaxation in VASP, 127 runs (167 atoms): 898 to 16,058 s each on 16 vCPUs (AMD EPYC, Intel Xeon).", "HSE06 single point in VASP, 4 runs (167 atoms): 1,691 to 2,529 s each on 16 vCPUs (AMD EPYC).", "r²SCAN relaxation in VASP, with no result as it passed its time limit: 24,004 s on 16 vCPUs (AMD EPYC)."]}